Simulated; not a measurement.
{"formula": "C7H8MnO7", "space_group": "P3_221", "property": "magnetic ordering temperature, exchange couplings and magnons", "method": {"name": "r²SCAN+rVV10 fit to collinear orders' energies, with a classical Monte Carlo", "program": "The DFT code and UppASD 6.0.2", "known_error": "On insulators in our tests, it came within a quarter of the measured ordering temperature for 8 of 17, and was mostly too high."}, "notes": ["These values belong to the calculated collinear order, which may well not be the real one, and another order would have others.", "The couplings are from the energies of collinear orders, with the relaxed crystal held. 10 runs were made, in cells of up to 138 atoms. The k-meshes have 8 to 18 points.", "The model leaves out anisotropy, which can hold a collinear order against a small gain.", "The Curie–Weiss temperature is much rougher than an ordering temperature, and can have the wrong sign where couplings compete.", "A coupling's neighbours are the number of such pairs that an atom of its first site has, on average.", "With the same couplings, quantum spins S would have mean-field and Curie–Weiss temperatures (S + 1)/S times as large as these classical ones.", "For Cr, Mn, Fe and Ni, r²SCAN's couplings are about 1.2 to 2.2 times too strong (judging by Alaei et al., arXiv:2504.15764). Classical spins order too low, which partly hides that in the temperature.", "The remaining notes are on the crystal's structure and ground state.", "Without a U, the gap in r²SCAN+rVV10 of a compound with moments on an open d shell can be several times too narrow.", "r²SCAN+rVV10 can choose the wrong magnetic order, or give one to a crystal that really has none."], "caution": "Some of these results are doubtful; see the notes after them.", "values": {"neel_temperature_K": null, "mean_field_temperature_K": null, "curie_weiss_temperature_K": -96, "model_keeps_the_order": false, "magnon_bandwidth_meV": null, "mean_spins_with_what_they_induce_μB": {"Mn": 5.0}, "chief_couplings": [{"pair": "Mn–Mn", "distance_Å": 3.61, "neighbours": 2, "spins": "opposed", "J_meV": -11.6}, {"pair": "Mn–Mn", "distance_Å": 9.02, "neighbours": 4, "spins": "parallel", "J_meV": -0.42}]}, "structure": {"cell": {"a": 9.017, "c": 10.733}, "sites": [["Mn", "3a", 0.0305, 0, "2/3"], ["H", "6c", 0.0734, 0.4736, 0.6394], ["H", "6c", 0.128, 0.7492, 0.5506], ["H", "6c", 0.1835, 0.7967, 0.3609], ["H", "6c", 0.3024, 0.736, 0.4178], ["C", "3b", 0.2587, 0, "1/6"], ["C", "3b", 0.4221, 0, "1/6"], ["C", "3b", 0.7297, 0, "1/6"], ["C", "6c", 0.0411, 0.5185, 0.7233], ["C", "6c", 0.0448, 0.6741, 0.725], ["O", "3b", 0.8765, 0, "1/6"], ["O", "6c", 0.0551, 0.2196, 0.9295], ["O", "6c", 0.088, 0.7837, 0.6274], ["O", "6c", 0.1869, 0.7158, 0.421]], "relaxed_in": "r²SCAN+rVV10", "starting_structure": "a measured one from the Crystallography Open Database"}, "ground_state": {"method": "r²SCAN+rVV10", "program": "dft", "energy_above_hull_meV_per_atom": 163, "magnetic_order": "antiferromagnetic"}, "notes_on_the_results": {"notes": ["They are fitted to E = −Σ J e·e over pairs of unit vectors, so a positive J favours parallel spins. There are 3 couplings, out to 9.0 Å, which take in those of longer bonds. Of the couplings, 1 is too small to tell from none, and taken as none. The fit misses the energies by 0.46 meV per spin, where those energies span 24 meV per spin. So large a misfit could hide weak couplings that matter, so the results are rough.", "All of one atom's couplings add up to: Mn +21.5 meV. In such a sum each counts as positive where it favours this order. In the model, parallel spins lie 23 meV per spin above this order, with the structure held.", "Cooled in UppASD, the model ends in a spiral or canted state, 1.3 meV per spin below this order. That gain is 10.5% of the cooled state's energy. In that state the Mn–Mn pairs at 9.02 Å that are parallel in this order have a mean cosine of −0.50.", "In a classical Monte Carlo (UppASD) the cooled state orders at 20 K, against 93 K in mean field. Since that state isn't the collinear order that was calculated, neither of its temperatures is given as a value."]}, "run_times": {"this_property": ["r²SCAN+rVV10 single point, 10 runs (spin-polarised): from 22 s (69 atoms, 18 k-points) to 56 s (138 atoms, 12 k-points) on 16 vCPUs (AMD EPYC), summing to 6.0 min.", "UppASD, classical Heisenberg Monte Carlo temperature scan with the model's ground state (6 spins and 18 couplings per cell, supercells of some thousands of spins): 34 s on 16 vCPUs (AMD EPYC).", "Together these used 1.7 vCPU-hours."]}}